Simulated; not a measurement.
{"formula": "Rb2PtTe2", "space_group": "Immm", "property": "Seebeck coefficient against doping and temperature", "of": {"carriers": "holes"}, "method": {"name": "Boltzmann equation at a constant relaxation time, on r²SCAN's bands with spin–orbit coupling and without rVV10", "program": "The DFT code and BoltzTraP2 26.3.1", "known_error": "In our only tests with gaps over 1 eV in r²SCAN, on three oxides and TiCoSb, whose gaps reach 2.2 eV, it fell short of all 14 measured coefficients, typically by a third."}, "notes": ["BoltzTraP2 interpolated the bands from 553 k-points that symmetry leaves distinct, and misses further points near the edges by about 1 meV.", "Each mass is that of one parabolic band with as many holes and the same conductivity or Seebeck coefficient. Those are of the holes alone, and count the undoped crystal's own among them.", "While one sign of carrier conducts, the coefficient depends on how the relaxation time changes with energy, and not on its length. The second set of values has scattering in proportion to the density of states, which in doped crystals missed measurements by more, nearly always falling short, and sometimes had the wrong sign.", "Doping only moves the Fermi level in the static crystal's bands, which is crude at 10²¹ per cm³. Phonon drag and polarons are left out, and whether the crystal can be so doped or so heated isn't calculated.", "The remaining notes are on the crystal's structure and ground state.", "Without spin–orbit coupling, a narrow gap in r²SCAN+rVV10 of a compound of Sb, Te, Hg or Tl can be too wide as well as too narrow."], "caution": "Some of these results are doubtful; see the notes after them.", "values": {"net_doping_per_cm3": [1e+18, 1e+19, 1e+20, 1e+21], "seebeck_coefficient_microvolt_per_K": {"300 K": [716, 518, 320, 127], "600 K": [776, 578, 379, 182], "900 K": [176, 594, 410, 212]}, "seebeck_coefficient_with_scattering_by_density_of_states_microvolt_per_K": {"300 K": [694, 496, 299, 116], "600 K": [763, 566, 368, 174], "900 K": [-372, 545, 407, 212]}, "seebeck_coefficient_by_axis_microvolt_per_K": {"a": {"300 K": [728, 530, 332, 137], "600 K": [785, 587, 389, 190], "900 K": [267, 603, 416, 217]}, "b": {"300 K": [694, 495, 297, 103], "600 K": [750, 552, 353, 157], "900 K": [-47, 564, 390, 194]}, "c": {"300 K": [689, 491, 295, 115], "600 K": [762, 564, 366, 173], "900 K": [461, 595, 402, 206]}}, "conductivity_over_relaxation_time_1e18_per_ohm_m_s": {"300 K": [0.018, 0.18, 1.8, 17], "600 K": [0.016, 0.16, 1.6, 15], "900 K": [0.029, 0.15, 1.4, 14]}, "conductivity_over_relaxation_time_by_axis_1e18_per_ohm_m_s": {"a": {"300 K": [0.035, 0.35, 3.5, 36], "600 K": [0.035, 0.35, 3.5, 34], "900 K": [0.059, 0.33, 3.3, 32]}, "b": {"300 K": [0.017, 0.17, 1.7, 14], "600 K": [0.013, 0.13, 1.2, 11], "900 K": [0.026, 0.1, 1.0, 9.3]}, "c": {"300 K": [0.0011, 0.011, 0.11, 0.87], "600 K": [0.00084, 0.0084, 0.083, 0.76], "900 K": [0.0011, 0.0073, 0.072, 0.68]}}, "undoped_seebeck_coefficient_microvolt_per_K": {"600 K": -543, "900 K": -388}, "undoped_seebeck_coefficient_with_scattering_by_density_of_states_microvolt_per_K": {"600 K": -913, "900 K": -632}, "undoped_seebeck_coefficient_by_axis_microvolt_per_K": {"a": {"600 K": -455, "900 K": -317}, "b": {"600 K": -700, "900 K": -519}, "c": {"600 K": -262, "900 K": -60}}, "undoped_conductivity_over_relaxation_time_1e18_per_ohm_m_s": {"600 K": 0.00053, "900 K": 0.033}, "undoped_conductivity_over_relaxation_time_by_axis_1e18_per_ohm_m_s": {"a": {"600 K": 0.00099, "900 K": 0.062}, "b": {"600 K": 0.00059, "900 K": 0.036}, "c": {"600 K": 1.9e-05, "900 K": 0.00092}}, "undoped_carriers_of_each_sign_per_cm3": {"600 K": 7800000000000000.0, "900 K": 5.1e+17}, "fermi_level_below_the_valence_band_top_eV": {"300 K": [-0.16, -0.1, -0.04, 0.05], "600 K": [-0.36, -0.24, -0.12, 0.02], "900 K": [-0.56, -0.4, -0.22, -0.02]}, "conductivity_mass_in_electron_masses": {"300 K": [1.6, 1.6, 1.6, 1.7], "600 K": [1.8, 1.8, 1.8, 1.8], "900 K": [1.9, 1.9, 1.9, 2.0]}, "seebeck_mass_in_electron_masses": {"300 K": [5.6, 5.6, 5.5, 4.9], "600 K": [4.5, 4.5, 4.4, 4.1], "900 K": [3.8, 3.8, 3.8, 3.5]}, "highest_power_factor_over_relaxation_time_1e10_W_per_m_K2_s": {"300 K": 30, "600 K": 51, "900 K": 62}, "doping_at_that_power_factor_per_cm3": {"300 K": 6e+20, "600 K": 1e+21, "900 K": 1e+21}, "seebeck_coefficient_at_that_power_factor_microvolt_per_K": {"300 K": 171, "600 K": 182, "900 K": 212}, "gap_of_these_bands_eV": 1.14}, "structure": {"cell": {"a": 3.998, "b": 8.076, "c": 10.631}, "sites": [["Rb", "4i", 0, 0, 0.2976], ["Pt", "2b", 0, 0.5, 0.5], ["Te", "4g", 0, 0.216, 0]], "relaxed_in": "r²SCAN+rVV10", "starting_structure": "a calculated one from the Materials Project"}, "ground_state": {"method": "r²SCAN+rVV10", "program": "dft", "energy_above_hull_meV_per_atom": 0, "magnetic_order": "none"}, "notes_on_the_results": {"notes": ["The undoped crystal's own electrons and holes change the coefficient by 10 μV/K or more up to 10¹⁹ per cm³ at 900 K, and the second set's often at heavier doping and lower temperature too. Those values hang on the gap, and on giving electrons and holes the same relaxation time. r²SCAN usually makes a gap too narrow. HSE06 gives these bands a gap of 1.57 eV.", "The bands have a gap of 1.14 eV, against a gap of 1.18 eV without spin–orbit coupling.", "Within 0.3 eV of their top, the valence bands have maxima at Γ (one valley), at a point near k = (0.47, 0, 0.01) (2 valleys) and at Γ (one valley, 0.11 eV lower). Here k is in the reciprocal axes of the conventional cell. Valleys with a barrier of under 15 meV between them count as one.", "The undoped values hang on the gap, and the coefficient above all on the assumption that electrons and holes have the same relaxation time. At 600 K they hold only for a perfect crystal, since a real one's defects can outnumber so few carriers. At 600 K the coefficient can be tens of μV/K off, since the sums count no state over 18 kT from the Fermi level. At 300 K the gap is too wide for the sums to give them.", "The values without an axis are for grains of all orientations side by side. It can conduct under 5% as well along c as it does at best, so the coefficient there is of little use, and a few carriers of the other sign can set it.", "The highest power factor is sought among the dopings of 10¹⁷ to 10²¹ per cm³ that give the coefficient the carriers' own sign, and leave the Fermi level within 0.5 eV of the gap. At 600 and 900 K it is still rising at one of those limits."]}, "run_times": {"this_property": ["r²SCAN single point, 2 runs (5 atoms): 5 s (288 k-points) and 9 s (72 k-points) on 4 vCPUs.", "r²SCAN single point with band energies, 3 runs (5 atoms, 72 k-points): from 6 s (bands at 77 k-points) to 13 s (bands at 45 k-points) on 4 vCPUs, summing to 25 s.", "r²SCAN+SOC single point with band energies, 3 runs (5 atoms, 72 k-points): from 10 s (bands at 54 k-points) to 41 s (bands at 258 k-points) on 16 vCPUs (Intel Xeon), summing to 87 s.", "BoltzTraP2, band interpolation and Boltzmann transport (5 atoms, 4 bands, 553 irreducible k-points): 5 s on 4 vCPUs (AMD EPYC).", "BoltzTraP2, band interpolation and search for valleys (5 atoms, 4 bands, 553 irreducible k-points): 4 s on 4 vCPUs (AMD EPYC).", "Together these used 26 vCPU-minutes."]}}